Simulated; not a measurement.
{"material": "amorphous SiO₂/largely crystalline HfO₂ with an oxide layer of Sn", "family": "dipole layers between amorphous silica and largely crystalline hafnia", "design": {"dopant": "Sn", "codopant": null, "share": 50}, "added_cations_1e14_per_cm2": {"Sn": 7.26}, "method": "Learned potentials made this structure. NEP89 quenched the two films, and PET-MAD relaxed them, and then, with every mass set to 25 u, melted the middle of the stack at 5000 K, held it at 3200 K for 4.5 ps, cooled it to 1400 K in 9 ps and then to 100 K, and relaxed it. r²SCAN at 500 eV (PAW, Γ point, dipole correction) then relaxed it for up to 12 steps, towards 0.12 eV/Å. Atoms tagged 0 stayed where the potentials put them, and those tagged 2 moved as one body. The undoped stacks' and crystalline oxides' values were calculated beforehand in the DFT code, with the same PAW files. A threshold shift is the vacuum step of a blank, which is the same stack with a layer of HfO₂, less this stack's.", "check_against_measurements": "This method missed its check: for six elements, differences between mean shifts were 0.32 V off, where 0.25 was allowed and predicting no change gives 0.44. That supports a large change's direction, and not its size. The other quantities are unchecked. No measured shift was compared for Sn.", "limits": "There is no silicon channel, gate metal or fixed charge, and the layer was put at the interface by hand. The potentials have no explicit long-range electrostatics. PET-MAD's energies favour large dipoles more than r²SCAN's do, so it probably exaggerates differences between layers. The slab's free faces can set its gap. The melt's height is fixed by an assumed volume for each oxide, which the added thickness mostly repeats.", "note": "This is one small glass. Its step scatters from glass to glass by 0.6 to 1.2 V, depending on the layer, so only the mean of many is a prediction. A state's shares are as the DFT code divides it among the atoms, and another division would give other shares.", "zero_of_the_shifts": "The blank only adds HfO₂ to HfO₂, which should shift nothing, yet its vacuum step lies 0.26 ± 0.05 V from that of the stack with no layer, for an unknown cause. So the zero of these shifts is unsure by about that much, and those from the blank were mostly more negative than the measured ones. This layer's mean shift is negative from the blank and positive from the stack with no layer, so the calculation doesn't show which way it moves a threshold.", "threshold_shift_of_all_cells_V": {"mean": -0.005, "standard_error": 0.066, "cells": 121, "mean_from_the_stack_with_no_layer": 0.246}, "r2SCAN": {"vacuum_step_hafnia_less_silica_eV": -1.566, "slab_gap_eV": 2.933, "highest_filled_state_shares": {"O": 0.6, "Si": 0.02, "Hf": 0.0, "Sn": 0.37}, "lowest_empty_state_shares": {"O": 0.58, "Si": 0.03, "Hf": 0.05, "Sn": 0.34}, "threshold_shift_V": 0.227, "largest_force_left_eV_per_angstrom": 0.1, "dopants": {"Sn": {"effective_coordination_number": 4.89, "oxygen_bond_angstrom": 2.058, "share_of_its_oxygens_on_Si": 0.53, "share_of_its_oxygens_on_Hf": 0.53}}, "Si_O_Si_bridges": 37, "oxygens_on_one_Si": 22, "O_O_bonds": 1}, "structure_from_the_learned_potentials": {"cell_angstrom": [10.5, 10.5, 30.0], "elements": "O Si O O O O Si O O O Si O O O Si O O Si O Si O Si O O O Si O Si Si O Si Si O O O O Si O O O O O Si O O O O O Si Si Si Si O O O O O O O O Si O O Si Si Si O O Si O Si O Hf O O O Hf Hf Hf O O O Hf Hf O O O Hf Hf O O Hf O O O O Hf O O Hf Hf Hf O O O O O O Hf O Hf O O O O O Hf O Hf Hf O Hf O Hf O O O O O O Hf O Hf O O O O O Hf Hf O O O O O O O Sn O Sn O Sn O Sn O Sn O O O O O Sn O O O Sn O Sn", "tags": "101011110110010110111010100010111101110000100001001010100100000101101100222222211122122112121111122112221122211121212121212121212211221212111211111111111111111111111111", "positions_angstrom": [[1.611, 2.143, 16.214], [9.276, 6.598, 9.068], [1.908, 9.762, 11.303], [2.996, 5.014, 5.351], [10.022, 2.76, 13.286], [8.776, 7.908, 12.374], [10.068, 1.699, 19.831], [9.82, 5.742, 13.22], [1.563, 6.036, 7.082], [8.954, 6.054, 10.564], [1.303, 9.896, 12.816], [9.256, 2.443, 7.636], [2.486, 1.594, 9.076], [6.576, 2.752, 16.864], [8.118, 1.306, 7.525], [8.813, 1.837, 11.121], [2.471, 3.885, 10.664], [5.619, 5.34, 8.622], [3.542, 7.658, 10.883], [3.334, 9.247, 10.718], [1.889, 5.749, 14.911], [3.418, 9.474, 7.605], [0.359, 2.375, 18.533], [8.483, 7.932, 8.55], [7.254, 6.594, 18.283], [4.455, 5.193, 6.054], [5.246, 6.572, 5.692], [1.819, 4.564, 6.419], [1.378, 1.414, 17.627], [4.248, 5.209, 7.712], [4.928, 0.984, 12.069], [1.613, 2.733, 9.894], [4.379, 3.526, 14.84], [0.833, 1.957, 11.054], [0.328, 7.123, 9.015], [7.251, 5.656, 12.501], [7.538, 8.869, 11.886], [4.402, 10.061, 11.632], [0.644, 3.569, 8.923], [4.739, 2.2, 7.768], [10.146, 8.079, 6.641], [4.772, 8.794, 7.029], [8.698, 6.311, 12.157], [6.522, 4.073, 8.103], [7.016, 1.912, 6.491], [3.622, 9.763, 9.208], [6.17, 6.789, 8.15], [6.408, 1.142, 11.452], [5.922, 2.996, 7.012], [5.887, 7.631, 6.777], [7.667, 0.873, 10.484], [8.675, 8.676, 7.124], [4.267, 2.366, 11.536], [8.685, 10.321, 7.173], [10.36, 0.186, 12.667], [0.257, 4.085, 6.316], [2.465, 3.141, 6.94], [5.802, 5.43, 16.211], [2.119, 8.528, 7.458], [7.323, 1.287, 8.939], [10.026, 3.853, 7.769], [3.101, 0.407, 6.872], [5.366, 3.873, 5.752], [3.259, 3.559, 12.04], [0.922, 7.451, 7.521], [10.135, 1.685, 12.085], [2.336, 3.028, 13.244], [9.201, 5.213, 8.169], [1.948, 6.283, 16.498], [5.485, 5.328, 10.228], [3.167, 1.871, 7.62], [7.318, 8.254, 6.287], [9.687, 2.408, 23.119], [8.332, 9.411, 24.58], [3.081, 5.907, 24.59], [8.332, 5.907, 24.581], [9.7, 5.906, 23.112], [7.03, 4.155, 24.219], [9.699, 9.408, 23.111], [1.112, 7.673, 16.257], [6.805, 5.761, 20.944], [7.383, 9.132, 20.589], [1.785, 7.657, 24.219], [7.037, 7.658, 24.211], [4.028, 5.951, 20.953], [8.273, 0.671, 22.629], [5.882, 2.409, 24.647], [10.158, 8.782, 17.316], [7.905, 7.236, 20.355], [3.023, 4.15, 22.638], [2.789, 1.207, 18.533], [1.777, 0.659, 24.227], [1.42, 4.432, 20.329], [6.204, 3.819, 19.008], [9.497, 5.938, 20.822], [8.744, 4.835, 15.981], [0.031, 5.109, 19.203], [0.629, 2.408, 24.649], [5.552, 4.155, 22.835], [2.669, 0.452, 20.461], [3.309, 4.163, 20.399], [4.447, 5.908, 23.117], [0.304, 4.155, 22.836], [5.892, 5.913, 24.639], [7.139, 9.595, 13.267], [0.688, 10.432, 17.484], [3.036, 7.66, 22.635], [5.551, 0.662, 22.835], [4.435, 2.409, 23.126], [2.234, 9.03, 20.091], [7.843, 1.042, 17.456], [0.744, 0.766, 20.421], [5.893, 9.406, 24.641], [4.596, 9.738, 21.005], [5.562, 7.659, 22.823], [4.112, 4.876, 12.529], [7.03, 0.66, 24.218], [5.956, 8.325, 15.91], [4.447, 9.409, 23.119], [3.758, 7.925, 20.467], [3.073, 2.41, 24.607], [4.152, 5.499, 14.733], [8.274, 4.148, 22.63], [4.766, 2.36, 18.134], [0.64, 5.911, 24.643], [9.564, 8.198, 19.261], [3.081, 9.41, 24.591], [4.88, 6.942, 13.687], [0.303, 0.662, 22.836], [3.022, 0.671, 22.64], [7.472, 9.181, 15.178], [9.306, 8.14, 15.383], [1.779, 4.155, 24.226], [8.324, 2.409, 24.598], [4.309, 1.511, 16.304], [0.314, 7.658, 22.826], [3.928, 2.233, 20.807], [8.287, 7.66, 22.625], [6.547, 0.411, 20.691], [7.607, 3.948, 20.596], [6.904, 0.522, 15.637], [0.639, 9.405, 24.642], [3.557, 6.486, 16.571], [3.615, 3.892, 18.485], [1.133, 8.366, 13.286], [2.192, 0.185, 13.905], [8.701, 0.952, 19.328], [7.311, 4.653, 17.43], [4.793, 1.097, 13.686], [0.228, 7.092, 14.376], [7.211, 3.053, 13.893], [2.9, 1.832, 14.744], [6.742, 2.304, 21.174], [5.49, 7.088, 17.305], [6.043, 0.836, 18.791], [8.983, 3.258, 14.846], [8.114, 9.853, 10.713], [10.447, 7.186, 18.638], [9.131, 1.934, 16.283], [9.554, 2.758, 20.941], [6.399, 7.996, 11.191], [5.858, 2.123, 15.044], [4.653, 7.935, 18.793], [8.342, 9.63, 17.129], [1.229, 5.387, 17.591], [5.035, 6.681, 11.73], [8.767, 4.191, 18.815], [6.837, 3.79, 11.662]]}, "structure_after_r2SCAN": {"cell_angstrom": [10.5, 10.5, 30.0], "elements": "O Si O O O O Si O O O Si O O O Si O O Si O Si O Si O O O Si O Si Si O Si Si O O O O Si O O O O O Si O O O O O Si Si Si Si O O O O O O O O Si O O Si Si Si O O Si O Si O Hf O O O Hf Hf Hf O O O Hf Hf O O O Hf Hf O O Hf O O O O Hf O O Hf Hf Hf O O O O O O Hf O Hf O O O O O Hf O Hf Hf O Hf O Hf O O O O O O Hf O Hf O O O O O Hf Hf O O O O O O O Sn O Sn O Sn O Sn O Sn O O O O O Sn O O O Sn O Sn", "tags": "101011110110010110111010100010111101110000100001001010100100000101101100222222211122122112121111122112221122211121212121212121212211221212111211111111111111111111111111", "positions_angstrom": [[1.672, 2.355, 16.071], [9.276, 6.598, 9.068], [1.916, 9.887, 11.318], [2.996, 5.014, 5.351], [10.045, 2.929, 13.157], [8.753, 7.94, 12.35], [10.11, 1.983, 19.662], [9.762, 5.786, 13.233], [1.563, 6.036, 7.082], [8.947, 6.063, 10.562], [1.306, 9.975, 12.828], [9.256, 2.443, 7.636], [2.486, 1.594, 9.076], [6.592, 3.007, 16.711], [8.118, 1.306, 7.525], [8.911, 1.837, 11.036], [2.534, 3.905, 10.577], [5.619, 5.34, 8.622], [3.543, 7.799, 10.996], [3.339, 9.37, 10.741], [1.838, 5.918, 14.84], [3.418, 9.474, 7.605], [0.416, 2.662, 18.379], [8.483, 7.932, 8.55], [7.232, 6.851, 18.149], [4.455, 5.193, 6.054], [5.246, 6.572, 5.692], [1.819, 4.564, 6.419], [1.413, 1.66, 17.49], [4.248, 5.209, 7.712], [5.008, 1.175, 12.019], [1.638, 2.75, 9.876], [4.435, 3.713, 14.676], [0.904, 1.98, 11.055], [0.328, 7.123, 9.015], [7.208, 5.691, 12.441], [7.526, 8.904, 11.83], [4.406, 10.308, 11.529], [0.644, 3.569, 8.923], [4.739, 2.2, 7.768], [10.146, 8.079, 6.641], [4.772, 8.794, 7.029], [8.656, 6.348, 12.142], [6.522, 4.073, 8.103], [7.016, 1.912, 6.491], [3.622, 9.763, 9.208], [6.17, 6.789, 8.15], [6.511, 1.254, 11.458], [5.922, 2.996, 7.012], [5.887, 7.631, 6.777], [7.728, 0.899, 10.467], [8.675, 8.676, 7.124], [4.522, 2.676, 11.569], [8.685, 10.321, 7.173], [10.375, 0.296, 12.723], [0.257, 4.085, 6.316], [2.465, 3.141, 6.94], [5.771, 5.648, 16.131], [2.119, 8.528, 7.458], [7.323, 1.287, 8.939], [10.026, 3.853, 7.769], [3.101, 0.407, 6.872], [5.366, 3.873, 5.752], [3.292, 3.705, 11.991], [0.922, 7.451, 7.521], [10.184, 1.762, 12.059], [2.391, 3.022, 13.128], [9.201, 5.213, 8.169], [1.942, 6.508, 16.401], [5.474, 5.343, 10.232], [3.167, 1.871, 7.62], [7.318, 8.254, 6.287], [9.669, 2.633, 22.96], [8.314, 9.637, 24.421], [3.063, 6.133, 24.43], [8.314, 6.133, 24.422], [9.682, 6.132, 22.953], [7.012, 4.38, 24.06], [9.681, 9.634, 22.952], [1.107, 7.895, 16.156], [6.804, 6.0, 20.789], [7.375, 9.389, 20.443], [1.767, 7.883, 24.06], [7.019, 7.884, 24.052], [4.02, 6.179, 20.799], [8.255, 0.897, 22.47], [5.864, 2.635, 24.488], [10.186, 9.022, 17.213], [7.893, 7.486, 20.215], [3.005, 4.376, 22.479], [2.819, 1.436, 18.392], [1.759, 0.885, 24.068], [1.443, 4.695, 20.202], [6.207, 4.057, 18.863], [9.472, 6.157, 20.686], [8.704, 5.131, 15.815], [0.033, 5.333, 19.081], [0.611, 2.633, 24.49], [5.534, 4.381, 22.676], [2.683, 0.686, 20.308], [3.322, 4.392, 20.244], [4.429, 6.134, 22.958], [0.286, 4.381, 22.677], [5.874, 6.138, 24.48], [7.111, 9.664, 13.176], [0.713, 10.682, 17.365], [3.018, 7.885, 22.476], [5.533, 0.887, 22.676], [4.417, 2.635, 22.967], [2.195, 9.27, 19.96], [7.898, 1.326, 17.298], [0.787, 1.079, 20.288], [5.875, 9.632, 24.482], [4.575, 9.962, 20.84], [5.544, 7.885, 22.664], [3.888, 5.136, 12.489], [7.012, 0.886, 24.059], [5.939, 8.634, 15.877], [4.429, 9.635, 22.96], [3.708, 8.15, 20.327], [3.055, 2.636, 24.448], [4.118, 5.664, 14.651], [8.256, 4.374, 22.471], [4.804, 2.602, 17.992], [0.622, 6.137, 24.484], [9.554, 8.422, 19.133], [3.063, 9.636, 24.432], [5.004, 7.05, 13.664], [0.285, 0.888, 22.677], [3.004, 0.897, 22.481], [7.481, 9.391, 15.1], [9.279, 8.294, 15.323], [1.761, 4.38, 24.066], [8.306, 2.635, 24.439], [4.378, 1.702, 16.18], [0.296, 7.884, 22.667], [3.954, 2.456, 20.66], [8.269, 7.886, 22.466], [6.507, 0.647, 20.559], [7.611, 4.19, 20.442], [7.01, 0.779, 15.457], [0.621, 9.631, 24.483], [3.542, 6.732, 16.446], [3.615, 4.115, 18.333], [1.081, 8.428, 13.204], [2.215, 0.203, 13.943], [8.781, 1.215, 19.138], [7.313, 4.913, 17.291], [4.826, 1.209, 13.631], [0.161, 7.204, 14.332], [7.272, 3.209, 13.71], [2.966, 1.892, 14.655], [6.766, 2.534, 21.016], [5.458, 7.319, 17.181], [6.085, 1.092, 18.648], [9.022, 3.568, 14.679], [8.132, 9.87, 10.668], [10.455, 7.415, 18.536], [9.171, 2.282, 16.16], [9.572, 3.035, 20.766], [6.406, 8.033, 11.106], [5.91, 2.348, 14.894], [4.597, 8.158, 18.656], [8.408, 9.912, 16.983], [1.242, 5.611, 17.5], [5.043, 6.751, 11.709], [8.766, 4.436, 18.653], [6.991, 3.853, 11.449]]}, "run_times": ["melt and quench of 2 cells with the learned potential PET-MAD, 64 runs (168 atoms): 2,210 to 6,397 s each on 4 vCPUs (AMD EPYC, Intel Xeon).", "r²SCAN relaxation, 126 runs (168 atoms): 108 to 1,826 s each on 16 vCPUs (AMD EPYC, Intel Xeon).", "HSE06 single point, 4 runs (168 atoms): 455 to 894 s each on 16 vCPUs (AMD EPYC, Intel Xeon)."]}